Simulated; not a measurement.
{"formula": "CdAu2F8", "space_group": "P4/mcc", "property": "lattice thermal conductivity", "of": {"temperature_K": 600}, "method": {"name": "the phonons' Boltzmann equation with three-phonon, four-phonon and isotope scattering, and wave-like tunnelling between branches, on forces from r²SCAN", "program": "The DFT code, phono3py 4.13 and FourPhonon 1.3, with our own scripts for the force constants", "known_error": "In our tests near 300 K, some in PBEsol, crystals that were too anharmonic for this method or had imaginary modes came out at 0.3 to 4 times the measured value."}, "notes": ["Wavevectors q are in the reciprocal axes of the conventional cell.", "The values leave out spin–orbit coupling.", "The remaining notes are on the crystal's structure and ground state.", "In our tests on compounds of Rh, Ir, Pd, Pt or Au with oxygen or a halogen, the gap in r²SCAN was typically 30 to 50% narrower than HSE06's, which may itself be too wide.", "With spin–orbit coupling a gap in r²SCAN is usually too narrow, so it needn't be nearer the real one than the gap without."], "caution": "Some of these results are doubtful; see the notes after them.", "structure": {"cell": {"a": 5.755, "c": 10.317}, "sites": [["Cd", "2a", 0, 0, 0.25], ["Au", "4e", 0, 0.5, 0], ["F", "16n", 0.1468, 0.3073, 0.1302]], "relaxed_in": "r²SCAN", "starting_structure": "a measured one from the Crystallography Open Database"}, "values": {"conductivity_W_per_m_K": null}, "ground_state": {"method": "r²SCAN", "program": "dft", "energy_above_hull_meV_per_atom": 0, "magnetic_order": "none"}, "notes_on_the_results": {"notes": ["The conductivity isn't settled, since at 600 K the calculated widths of its phonons are on average 11.0% of their frequencies, and we trust this perturbation theory only up to 8%. Without four-phonon scattering, whose calculated rates are unsure once they are so high, the mean width would be 6.3%. The fitted force constants give no imaginary phonon.", "The solution itself came to 0.91 W/(m K), as a mean over directions. That and the figures below may be far off, and count as no values. In our tests, crystals that were too anharmonic mostly came out at 0.4 to 0.9 times their measured conductivities, but CuI at 4 times. The force constants were fitted to the forces in 62 randomly displaced supercells, with Born charges found by perturbation theory with r²SCAN.", "By direction, the solution came to 0.80 W/(m K) in the plane of a and b, and 1.14 along c.", "The heat capacity is 2.54 MJ/(m³ K). In displacements as large as classical thermal motion's, the cubic forces are 24% of the harmonic ones. The strongest bonds set that figure, which says little of a loosely held atom. Over all the modes, most of which carry little heat, the phonons' widths are on average 11.0% of their frequencies, and would be 6.3% without four-phonon scattering. Four-phonon collisions make 24% of the scattering of those that carry the heat.", "Half of the heat is carried by phonons below 31 cm⁻¹, and nine tenths below 125, in a spectrum that reaches 638 and whose widest gap runs from 305 to 537. Half is carried by free paths of over 7.5 nm, in modes that hold 0.73% of the heat capacity. Half is carried by phonons that are faster than 1.6 km/s, and half by those that live longer than 4.8 ps. These medians follow whichever modes still carry the heat, so more scattering can raise them.", "By frequency, in steps of 25 cm⁻¹ from zero, the shares of the heat are 37, 36, 10, 3, 3, 1, 1, 1, 1 and 2%, with 4% above 250. By branch, counted from the lowest at each wavevector, the first 6 carry 23, 20, 21, 6, 7 and 1%, and the other 60 together 23%.", "These are the 8 modes with the largest shares of the heat on this mesh of 245 wavevectors, each with its number of equivalent wavevectors, its frequency, speed and lifetime, and their joint share: branch 3 at q = (1/7, 0, 0), ×4, 21 cm⁻¹, 2.5 km/s, 12 ps, 5.2%; branch 3 at q = (0, 0, 1/5), ×2, 21 cm⁻¹, 3.3 km/s, 18 ps, 5.1%; branch 3 at q = (1/7, 0, 1/5), ×8, 31 cm⁻¹, 2.8 km/s, 5.4 ps, 4.8%; branch 1 at q = (1/7, 0, 1/5), ×8, 17 cm⁻¹, 1.6 km/s, 15 ps, 4.5%; branch 2 at q = (1/7, 0, 1/5), ×8, 18 cm⁻¹, 1.8 km/s, 11 ps, 3.8%; branch 1 at q = (1/7, 0, 0), ×4, 13 cm⁻¹, 1.6 km/s, 20 ps, 3.7%; branch 2 at q = (1/7, 0, 0), ×4, 15 cm⁻¹, 1.8 km/s, 12 ps, 3.0%; branch 1 at q = (1/7, 1/7, 1/5), ×8, 21 cm⁻¹, 1.5 km/s, 9.3 ps, 2.2%. The modes nearest Γ also stand for the longer waves that the mesh misses, so their shares, and those of the lowest frequencies, depend on the mesh. The four-phonon rates are sampled at random, so the lifetime and share of a mode that is scattered mostly that way can be far off.", "It would be 25% higher without four-phonon scattering, the same with one isotope of each element, and the same by relaxation times, which treat every collision as resisting the flow. Tunnelling between modes gives 41% of it, or 0.38 W/(m K), which is left out of the shares of the heat above. Our own correction for the longest sound waves, which phono3py's mesh samples poorly, gives 9% of the conductivity. In grains of 100 nm, whose walls scatter every phonon, it is 0.85 W/(m K), or 93% as much. That includes 0.38 W/(m K) of tunnelling, which was calculated again with the walls' scattering added to the modes' widths. Of the heat in those grains, tunnelling aside, half is carried below 33 cm⁻¹ and nine tenths below 139, and the lowest three branches carry 59%. With tunnelling, the conductivity within such a grain is 0.75 W/(m K) along a, 0.75 along b and 1.04 along c. Tunnelling isn't calculated again for the mean values without four-phonon scattering and with one isotope of each element, but is held at 0.38 W/(m K).", "By the fitted force constants, the lowest optical mode at Γ is 48 cm⁻¹, with 71% of its kinetic energy on F and 29% on Cd; and the lowest mode of the waves that double the cell, at M, is 27 cm⁻¹, moving the atoms mostly perpendicular to c, with 75% of its kinetic energy on Au and 25% on F. Under 40 cm⁻¹ the fit can be off by tens of cm⁻¹, and can hide a weak instability. A mode can be low because its atoms are heavy, so these shares needn't show which atom is held most loosely.", "At 600 K its phonons are strongly damped. Heat then also shifts their frequencies, which is left out, and can change the value by a third or more.", "A separate calculation of its harmonic spectrum, by frozen waves, found no imaginary mode at its own wavevectors.", "The remaining notes are on the crystal's structure and ground state.", "Learned potentials relaxed some other structures of this formula and put them higher, and DFT didn't calculate them, so one may still be lower."]}, "run_times": {"this_property": ["Drawing of randomly displaced supercells: 1 s on 4 vCPUs (Intel Xeon).", "r²SCAN single point, 52 runs: from 10 s (66 atoms, 4 k-points) to 34 s (110 atoms, 6 k-points) on 16 vCPUs (AMD EPYC), summing to 17 min.", "r²SCAN single point, 14 runs: from 15 s (66 atoms, 2 k-points) to 23 s (110 atoms, 1 k-point) on 4 vCPUs (AMD EPYC), summing to 4.8 min.", "r²SCAN DFPT permittivity and Born charges with their ground state (22 atoms, 75 k-points, further k-points of its own for the field's response): 29 s on 16 vCPUs (AMD EPYC).", "phono3py and FourPhonon, phonon Boltzmann transport with three-phonon scattering and randomly sampled four-phonon processes, after a fit of force constants to given forces (22 atoms, 245 three-phonon q-points): 3.6 min on 16 vCPUs (Intel Xeon).", "Together these used 5.9 vCPU-hours."]}}